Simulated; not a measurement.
{"formula": "PtAuGa4", "space_group": "P4/mmm", "property": "electric field gradients and quadrupole couplings", "method": {"name": "r²SCAN", "program": "dft", "known_error": "These runs use's own PAW data, which differ from the ground state's."}, "notes": ["The gradients are for atoms at rest. Vzz is the tensor's principal value of largest size. A coupling is the size of eQVzz/h, for the isotope's tabulated quadrupole moment Q (Stone, IAEA, INDC(NDS)-0833, 2021).", "Spin–orbit coupling is left out, which can move the gradients at and beside Pt and Au. In our tests it moved some heavy elements' by next to nothing, and Bi's in Bi₂Se₃ by over half.", "We haven't compared a gradient at Pt with measurement, so the known error doesn't cover it."], "caution": "Some of these results are doubtful; see the notes after them.", "values": {"sites": {"Pt": {"Vzz_1e21_V_per_m2": 2.02, "asymmetry": 0.0}, "Au": {"Vzz_1e21_V_per_m2": -3.58, "asymmetry": 0.0, "Vzz_axis": "along c", "isotope": "197Au", "quadrupole_coupling_size_MHz": 47.3, "highest_NQR_line_MHz": 23.6}, "Ga": {"Vzz_1e21_V_per_m2": -3.14, "asymmetry": 0.91, "isotope": "69Ga", "quadrupole_coupling_size_MHz": 13.0, "highest_NQR_line_MHz": 7.33}}}, "structure": {"cell": {"a": 4.229, "c": 6.063}, "sites": [["Pt", "1a", 0, 0, 0], ["Au", "1d", 0.5, 0.5, 0.5], ["Ga", "4i", 0, 0.5, 0.2392]], "relaxed_in": "r²SCAN", "starting_structure": "a calculated one from the Alexandria database"}, "ground_state": {"method": "r²SCAN", "program": "dft", "energy_above_hull_meV_per_atom": 0, "magnetic_order": "none"}, "notes_on_the_results": {"notes": ["By Löwdin's projections in the DFT code, Au's d orbitals hold 9.50 electrons, and dxy + dx²−y² − (dxz + dyz)/2 − dz² is +0.01, with z along the axis of Vzz. These counts move charge from anions to cations, so they compare only between sites with like neighbours, and to about 0.03 electron. A positive imbalance makes Vzz more positive, but uneven p orbitals, which aren't counted, often outweigh it.", "The gradient at Pt is what is left of large parts that cancel.", "The gradient at Au is less sure than the known error says. Those of linear gold(I) were 11 to 38% too small, and those of square-planar gold(III) up to 1.9 mm/s off, most of all where the measured one is near zero.", "At Pt and Ga, a coarser mesh of k-points may change the gradient by up to a quarter, or by 0.04 × 10²¹ V/m² where it is small.", "Where the asymmetry is near 1, Vzz's sign and axis say little."]}, "run_times": {"this_property": ["r²SCAN single point with electric field gradients (6 atoms, 3,528 k-points): 57 s on 4 vCPUs (Intel Xeon).", "r²SCAN single point with electric field gradients on a coarser k-mesh as a check (6 atoms, 1,694 k-points): 23 s on 4 vCPUs (Intel Xeon).", "r²SCAN single point (6 atoms, 810 k-points): 14 s on 4 vCPUs (AMD EPYC).", "Together these used 6.3 vCPU-minutes."]}}